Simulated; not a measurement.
{"series": "Fluorite oxides with 4 Y on cation sites and 2 anion vacancies, in a cell of 32 formula units, as a (001) film at -2% strain", "what_changes": "the host", "about": "These values are gathered from the members' own records, and the series may have further members that aren't given here. A pair of members is compared in the methods that have both. The methods disagree on it if two put it in opposite orders, each by more than any stated margin, and it's otherwise too close to tell if one is within that margin. Signs are counted likewise. A percentage is null where the mean size is within the margin. Agreement between methods doesn't show that they're right.", "quantities": [{"quantity": "the monoclinic (P2₁/c) phase's energy over that of the polar phase in the film's named orientation, in meV per formula unit", "methods_and_checks": ["DFT, from structures that the learned potential PET-MAD proposed. Each semilocal functional has its own relaxations, and any other method is a single point on those of r²SCAN+rVV10. A film is a bulk cell, strained from its own composition's stress-free polar phase. This phase takes its lowest orientation on that plane in r²SCAN+rVV10, while the polar one that it's set against isn't turned. The other methods mostly keep that orientation, which needn't be their lowest. The nearest checks against measurements follow, for r²SCAN+rVV10. The tetragonal phase's energy over the monoclinic's at 0 K, against the heats of that change in hot HfO2 and ZrO2: 28% too high on 2 values (mark 30%); the change is 98% off. This missed our marks. Whether the dopants with which one lab found a high remanent polarisation (Y, La, Sr, Ba, Nd, Sm and Er) favour polar over monoclinic HfO2, at 6.25%, more than those with a low one (Al, Ga, In, Mg, Co and Ni): 42 of 42 pairs go the right way. This met our marks. The order within either group wasn't tested. Which way HfO2's phases move with more Y, Sr, Ba, Mg or Ce, against experiment: 5 of 6 go the right way. This met our marks. The wrong one is Mg's."], "members": [{"member": "Hf0.5Zr0.5O2", "note": "The polar phase isn't kept in LDA.", "r²SCAN": -13.1, "PBEsol": -11.2, "HSE06": -19.9}, {"member": "HfO2", "r²SCAN": -19.3, "PBEsol": -16.7, "LDA": -3.3, "HSE06": -23.0}, {"member": "ZrO2", "note": "The polar phase isn't kept in LDA. Its own record lists a doubt. Of two searches for the stress-free polar phase, before any neutral vacancy was added, the less distorted cell was kept, which lay 15% of the way to another phase or variant. The other, at 28%, was 20 meV per formula unit lower in r²SCAN+rVV10.", "r²SCAN": -31.2, "PBEsol": -29.6, "HSE06": -40.0}]}, {"quantity": "the tetragonal (P4₂/nmc) phase's energy over that of the polar phase in the film's named orientation, in meV per formula unit", "methods_and_checks": ["DFT, from structures that the learned potential PET-MAD proposed. Each semilocal functional has its own relaxations, and any other method is a single point on those of r²SCAN+rVV10. A film is a bulk cell, strained from its own composition's stress-free polar phase. This phase takes its lowest orientation on that plane in r²SCAN+rVV10, while the polar one that it's set against isn't turned. The other methods mostly keep that orientation, which needn't be their lowest. The nearest checks against measurements follow, for r²SCAN+rVV10. The tetragonal phase's energy over the monoclinic's at 0 K, against the heats of that change in hot HfO2 and ZrO2: 28% too high on 2 values (mark 30%); the change is 98% off. This missed our marks. Whether the dopants with which one lab found a high remanent polarisation (Y, La, Sr, Ba, Nd, Sm and Er) favour polar over monoclinic HfO2, at 6.25%, more than those with a low one (Al, Ga, In, Mg, Co and Ni): 42 of 42 pairs go the right way. This met our marks. The order within either group wasn't tested. Which way HfO2's phases move with more Y, Sr, Ba, Mg or Ce, against experiment: 5 of 6 go the right way. This met our marks. The wrong one is Mg's."], "members": [{"member": "Hf0.5Zr0.5O2", "note": "The polar phase isn't kept in LDA.", "r²SCAN": -17.5, "PBEsol": -25.4, "HSE06": -23.7}, {"member": "HfO2", "note": "Its own record lists a doubt. The cell that is listed as tetragonal is so only on average. It has distorted with the cell's own period, and only 57% of the Hf and Zr that could have eight bonds keep them. An undistorted tetragonal phase would lie higher.", "r²SCAN": -7.2, "LDA": -27.9, "HSE06": -16.7}, {"member": "ZrO2", "note": "The polar phase isn't kept in LDA. Its own record lists a doubt. Of two searches for the stress-free polar phase, before any neutral vacancy was added, the less distorted cell was kept, which lay 15% of the way to another phase or variant. The other, at 28%, was 20 meV per formula unit lower in r²SCAN+rVV10.", "r²SCAN": -54.0, "PBEsol": -60.7, "HSE06": -53.0}]}, {"quantity": "the best-oriented polar phase's energy over that of the polar phase in the film's named orientation, in meV per formula unit", "methods_and_checks": ["DFT, from structures that the learned potential PET-MAD proposed. Each semilocal functional has its own relaxations, and any other method is a single point on those of r²SCAN+rVV10. A film is a bulk cell, strained from its own composition's stress-free polar phase. This phase takes its lowest orientation on that plane in r²SCAN+rVV10, while the polar one that it's set against isn't turned. The other methods mostly keep that orientation, which needn't be their lowest. The nearest checks against measurements follow, for r²SCAN+rVV10. The tetragonal phase's energy over the monoclinic's at 0 K, against the heats of that change in hot HfO2 and ZrO2: 28% too high on 2 values (mark 30%); the change is 98% off. This missed our marks. Whether the dopants with which one lab found a high remanent polarisation (Y, La, Sr, Ba, Nd, Sm and Er) favour polar over monoclinic HfO2, at 6.25%, more than those with a low one (Al, Ga, In, Mg, Co and Ni): 42 of 42 pairs go the right way. This met our marks. The order within either group wasn't tested. Which way HfO2's phases move with more Y, Sr, Ba, Mg or Ce, against experiment: 5 of 6 go the right way. This met our marks. The wrong one is Mg's."], "members": [{"member": "Hf0.5Zr0.5O2", "note": "The polar phase isn't kept in LDA.", "r²SCAN+rVV10": -25.0, "r²SCAN": -23.9, "PBEsol": -23.4, "HSE06": -26.8}, {"member": "HfO2", "r²SCAN+rVV10": -25.4, "r²SCAN": -24.4, "PBEsol": -23.8, "LDA": -24.9, "HSE06": -31.4}, {"member": "ZrO2", "note": "The polar phase isn't kept in LDA. Its own record lists a doubt. Of two searches for the stress-free polar phase, before any neutral vacancy was added, the less distorted cell was kept, which lay 15% of the way to another phase or variant. The other, at 28%, was 20 meV per formula unit lower in r²SCAN+rVV10.", "r²SCAN+rVV10": -24.7, "r²SCAN": -23.8, "PBEsol": -23.4, "HSE06": -22.5}], "agreement": {"margin": 2.0, "all methods": {"on_each_member's_sign": {"agree": 3, "disagree": 0}, "on_each_pair's_order": {"agree": 0, "disagree": 0, "too_close_to_tell": 3}}, "r²SCAN against r²SCAN+rVV10": {"on_each_member's_sign": {"agree": 3, "disagree": 0}, "on_each_pair's_order": {"agree": 0, "disagree": 0, "too_close_to_tell": 3}, "mean_difference": 1.0, "mean_absolute_difference_as_percent_of_the_mean_size": 4.0, "mean_absolute_difference_in_changes_between_members_as_percent_of_their_mean_size": null}, "PBEsol against r²SCAN+rVV10": {"on_each_member's_sign": {"agree": 3, "disagree": 0}, "on_each_pair's_order": {"agree": 0, "disagree": 0, "too_close_to_tell": 3}, "mean_difference": 1.5, "mean_absolute_difference_as_percent_of_the_mean_size": 6.0, "mean_absolute_difference_in_changes_between_members_as_percent_of_their_mean_size": null}, "HSE06 against r²SCAN+rVV10": {"on_each_member's_sign": {"agree": 3, "disagree": 0}, "on_each_pair's_order": {"agree": 0, "disagree": 0, "too_close_to_tell": 3}, "mean_difference": -1.87, "mean_absolute_difference_as_percent_of_the_mean_size": 13.3, "mean_absolute_difference_in_changes_between_members_as_percent_of_their_mean_size": null}}}, {"quantity": "the polar phase's gap, in eV", "methods_and_checks": ["DFT, from structures that the learned potential PET-MAD proposed. Each semilocal functional has its own relaxations, and any other method is a single point on those of r²SCAN+rVV10. A film is a bulk cell, strained from its own composition's stress-free polar phase. The gap counts a defect's level. The nearest checks against measurements follow. The HSE06 gap, against a film of Hf0.5Zr0.5O2: 6% too high on 1 value (mark 10%). This met our marks."], "members": [{"member": "Hf0.5Zr0.5O2", "note": "The polar phase isn't kept in LDA.", "r²SCAN+rVV10": 4.26, "r²SCAN": 4.3, "PBEsol": 3.81, "HSE06": 5.4}, {"member": "HfO2", "r²SCAN+rVV10": 4.36, "r²SCAN": 4.42, "PBEsol": 3.91, "LDA": 3.89, "HSE06": 5.52}, {"member": "ZrO2", "note": "The polar phase isn't kept in LDA. Its own record lists a doubt. Of two searches for the stress-free polar phase, before any neutral vacancy was added, the less distorted cell was kept, which lay 15% of the way to another phase or variant. The other, at 28%, was 20 meV per formula unit lower in r²SCAN+rVV10.", "r²SCAN+rVV10": 3.94, "r²SCAN": 3.96, "PBEsol": 3.49, "HSE06": 5.02}], "agreement": {"margin": 0.03, "all methods": {"on_each_member's_sign": {"agree": 3, "disagree": 0}, "on_each_pair's_order": {"agree": 3, "disagree": 0}}, "r²SCAN against r²SCAN+rVV10": {"on_each_member's_sign": {"agree": 3, "disagree": 0}, "on_each_pair's_order": {"agree": 3, "disagree": 0}, "mean_difference": 0.04, "mean_absolute_difference_as_percent_of_the_mean_size": 1.0, "mean_absolute_difference_in_changes_between_members_as_percent_of_their_mean_size": 9.5}, "PBEsol against r²SCAN+rVV10": {"on_each_member's_sign": {"agree": 3, "disagree": 0}, "on_each_pair's_order": {"agree": 3, "disagree": 0}, "mean_difference": -0.45, "mean_absolute_difference_as_percent_of_the_mean_size": 10.7, "mean_absolute_difference_in_changes_between_members_as_percent_of_their_mean_size": 0.0}, "HSE06 against r²SCAN+rVV10": {"on_each_member's_sign": {"agree": 3, "disagree": 0}, "on_each_pair's_order": {"agree": 3, "disagree": 0}, "mean_difference": 1.13, "mean_absolute_difference_as_percent_of_the_mean_size": 26.9, "mean_absolute_difference_in_changes_between_members_as_percent_of_their_mean_size": 19.0}}}, {"quantity": "the barrier to uniform reversal across the cation planes, in meV per formula unit", "methods_and_checks": ["DFT, from structures that the learned potential PET-MAD proposed. Each semilocal functional has its own relaxations, and any other method is a single point on those of r²SCAN+rVV10. A film is a bulk cell, strained from its own composition's stress-free polar phase. A barrier is its top over the starting state, so it leaves out the larger climb from any lower structure on the way. Barriers have no measured values. The nearest checks against measurements follow, for r²SCAN+rVV10. The steepest slope of a uniform reversal's energy against its polarisation, on the route where it's least, against the coercive fields along c of (111) HfO2 films with Ce, Y or Zr: 7.7 times as large on 5 values (mark 50%). This missed our marks. Films switch by nuclei and moving walls."], "members": [{"member": "Hf0.5Zr0.5O2", "note": "The polar phase isn't kept in LDA.", "r²SCAN+rVV10": 149.7, "r²SCAN": 156.6, "PBEsol": 146.1, "HSE06": 169.9}, {"member": "HfO2", "r²SCAN+rVV10": 195.3, "r²SCAN": 200.7, "PBEsol": 187.3, "LDA": 192.5, "HSE06": 213.2}, {"member": "ZrO2", "note": "No value, as the reversed state relaxed to a structure nearer to the tetragonal phase."}], "agreement": {"margin": 2.0, "all methods": {"on_each_member's_sign": {"agree": 2, "disagree": 0}, "on_each_pair's_order": {"agree": 1, "disagree": 0}}, "r²SCAN against r²SCAN+rVV10": {"on_each_member's_sign": {"agree": 2, "disagree": 0}, "on_each_pair's_order": {"agree": 1, "disagree": 0}, "mean_difference": 6.15, "mean_absolute_difference_as_percent_of_the_mean_size": 3.6, "mean_absolute_difference_in_changes_between_members_as_percent_of_their_mean_size": 3.3}, "PBEsol against r²SCAN+rVV10": {"on_each_member's_sign": {"agree": 2, "disagree": 0}, "on_each_pair's_order": {"agree": 1, "disagree": 0}, "mean_difference": -5.8, "mean_absolute_difference_as_percent_of_the_mean_size": 3.4, "mean_absolute_difference_in_changes_between_members_as_percent_of_their_mean_size": 9.6}, "HSE06 against r²SCAN+rVV10": {"on_each_member's_sign": {"agree": 2, "disagree": 0}, "on_each_pair's_order": {"agree": 1, "disagree": 0}, "mean_difference": 19.0, "mean_absolute_difference_as_percent_of_the_mean_size": 11.0, "mean_absolute_difference_in_changes_between_members_as_percent_of_their_mean_size": 5.0}}}, {"quantity": "the barrier on the lowest free path found, in meV per formula unit", "methods_and_checks": ["DFT, from structures that the learned potential PET-MAD proposed. Each semilocal functional has its own relaxations, and any other method is a single point on those of r²SCAN+rVV10. A film is a bulk cell, strained from its own composition's stress-free polar phase. A barrier is its top over the starting state, so it leaves out the larger climb from any lower structure on the way. On a free path the rows of atoms needn't reverse in step, so its barrier depends on the cell's size. The main method is r²SCAN+rVV10. The other methods have only the saddle that is highest in the main one. Barriers have no measured values. The nearest checks against measurements follow, for r²SCAN+rVV10. The steepest slope of a uniform reversal's energy against its polarisation, on the route where it's least, against the coercive fields along c of (111) HfO2 films with Ce, Y or Zr: 7.7 times as large on 5 values (mark 50%). This missed our marks. Films switch by nuclei and moving walls."], "members": [{"member": "Hf0.5Zr0.5O2", "note": "The polar phase isn't kept in LDA. Not every route had a reversed state to search towards.", "r²SCAN+rVV10": 51.9, "r²SCAN": 53.4, "PBEsol": 47.2, "HSE06": 53.7}, {"member": "HfO2", "note": "Its own record lists a doubt. In LDA no saddle was found near the free path's top, so it has no value there.", "r²SCAN+rVV10": 38.4, "r²SCAN": 39.6, "PBEsol": 35.0, "HSE06": 35.4}, {"member": "ZrO2", "note": "No value, for a reason that its own record gives."}], "agreement": {"margin": 2.0, "all methods": {"on_each_member's_sign": {"agree": 2, "disagree": 0}, "on_each_pair's_order": {"agree": 1, "disagree": 0}}, "r²SCAN against r²SCAN+rVV10": {"on_each_member's_sign": {"agree": 2, "disagree": 0}, "on_each_pair's_order": {"agree": 1, "disagree": 0}, "mean_difference": 1.35, "mean_absolute_difference_as_percent_of_the_mean_size": 3.0, "mean_absolute_difference_in_changes_between_members_as_percent_of_their_mean_size": 2.2}, "PBEsol against r²SCAN+rVV10": {"on_each_member's_sign": {"agree": 2, "disagree": 0}, "on_each_pair's_order": {"agree": 1, "disagree": 0}, "mean_difference": -4.05, "mean_absolute_difference_as_percent_of_the_mean_size": 9.0, "mean_absolute_difference_in_changes_between_members_as_percent_of_their_mean_size": 9.6}, "HSE06 against r²SCAN+rVV10": {"on_each_member's_sign": {"agree": 2, "disagree": 0}, "on_each_pair's_order": {"agree": 1, "disagree": 0}, "mean_difference": -0.6, "mean_absolute_difference_as_percent_of_the_mean_size": 5.3, "mean_absolute_difference_in_changes_between_members_as_percent_of_their_mean_size": 35.6}}}, {"quantity": "the polarisation that reverses across the cation planes, in μC/cm²", "methods_and_checks": ["DFT, from structures that the learned potential PET-MAD proposed. Each semilocal functional has its own relaxations, and any other method is a single point on those of r²SCAN+rVV10. A film is a bulk cell, strained from its own composition's stress-free polar phase. The nearest checks against measurements follow, for r²SCAN+rVV10. The polarisation by the tetragonal route, against spontaneous ones inferred from Y-doped HfO2 films: 12% off on 3 values (mark 20%). This met our marks. That polarisation, against √3 times the remanent one of (111) HfO2 films with Ce, Y or Zr: 2.1 times as large on 5 values (mark 20%); the changes are 46% off; 2 of 2 go the right way. This missed our marks. A remanent value counts only the part of a film that is polar and switches."], "members": [{"member": "Hf0.5Zr0.5O2", "note": "The polar phase isn't kept in LDA.", "r²SCAN+rVV10": 74.0, "r²SCAN": 72.0, "PBEsol": 75.9}, {"member": "HfO2", "r²SCAN+rVV10": 71.3, "r²SCAN": 71.3, "PBEsol": 71.2, "LDA": 73.9}, {"member": "ZrO2", "note": "No value, as the reversed state relaxed to a structure nearer to the tetragonal phase."}], "agreement": {"margin": 0.3, "all methods": {"on_each_member's_sign": {"agree": 2, "disagree": 0}, "on_each_pair's_order": {"agree": 1, "disagree": 0}}, "r²SCAN against r²SCAN+rVV10": {"on_each_member's_sign": {"agree": 2, "disagree": 0}, "on_each_pair's_order": {"agree": 1, "disagree": 0}, "mean_difference": -1.0, "mean_absolute_difference_as_percent_of_the_mean_size": 1.4, "mean_absolute_difference_in_changes_between_members_as_percent_of_their_mean_size": 74.1}, "PBEsol against r²SCAN+rVV10": {"on_each_member's_sign": {"agree": 2, "disagree": 0}, "on_each_pair's_order": {"agree": 1, "disagree": 0}, "mean_difference": 0.9, "mean_absolute_difference_as_percent_of_the_mean_size": 1.4, "mean_absolute_difference_in_changes_between_members_as_percent_of_their_mean_size": 74.1}}}]}